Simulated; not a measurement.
{"title": "Dissociative adsorption, on bare α-Al₂O₃(0001): Ta(NMe₂)₅ dissociates at its bond to NMe₂", "sort": "dissociative adsorption", "process": "Steps of this sort occur in chemical vapour and atomic layer deposition. These molecules and this surface are one of many combinations that were calculated for comparison, and need not be a working process.", "equation": "Ta(NMe₂)₅ → Ta(NMe₂)₄* + NMe₂*", "notation": "A star marks what is bound to the surface. NMe₂ is dimethylamido.", "surface": "bare α-Al₂O₃(0001)", "molecules": ["Ta(NMe₂)₅, pentakis(dimethylamido)tantalum (PDMAT)"], "series": [{"series": "on several surfaces: Ta(NMe₂)₅ dissociates at its bond to NMe₂", "what_changes": "the surface", "here": "bare α-Al₂O₃(0001)"}, {"series": "on bare α-Al₂O₃(0001): TaL₅ dissociates at its bond to L", "what_changes": "the ligand L", "here": "NMe₂"}], "method": {"slab": "The slab was cut from the bulk crystal, with 4 Al–O₃–Al layers, of which the lowest is held. Its back is bare and relaxed. The cell has r²SCAN+rVV10's own lattice constants. For this record DFT relaxed all but the 35 held atoms of the slab's 140 (Al₅₆O₈₄), in a periodic cell of 12.58 by 12.58 Å at 120° (1.37 nm²) that is 27.5 Å high. Any DFT that went into making the slab beforehand, as for its lattice constants, was done in our DFT code, another plane-wave PAW code.", "dft": "Plane-wave PAW DFT in VASP 6.6.1, with a cutoff of 500 eV, the Γ point alone, Gaussian smearing of 0.01 eV and a dipole correction. Each gas is one molecule in a box, at the same cutoff. The PAW datasets are VASP's Al, C_GW_new, H_GW, N_GW_new, O_GW_new and Ta_sv_GW, whose projectors are applied in real space on slabs. Structures were converged on r²SCAN+rVV10's own forces, to 0.03 eV/Å unless a doubt says otherwise, by our optimiser, in which a learned potential only chooses the next point. Each energy is then a single point from a fresh start, with its total moment held at a whole number. Where a closed shell on a slab had orbitals that polarise easily, or a narrow gap, a start with opposed moments was tried too, and a triplet if that won, if the gap was narrow or, in r²SCAN+rVV10, if one atom had filled and empty levels close together. A molecule with a small gap was tried at other total moments. Other methods began from r²SCAN+rVV10's moments, and on a slab kept an open shell's total. The lowest state is given, and that search can miss a lower one. The values in HSE06-D3(BJ), rev-vdW-DF2 and RPBE are such single points on r²SCAN+rVV10's structures, and not those methods' own minima or saddles. RPBE has no dispersion term, so can put a state that dispersion binds, as it does a large adsorbed molecule, far too high. Short launches in RPBE start each run, seed its spins, and print the charges of r²SCAN+rVV10's orbitals, which they then hold still. Their energies and forces, of which VASP can warn, aren't used.", "search": "Paths were searched with the potential PET-MAD (PET-MAD-S 1.6, learned from r²SCAN without spin), with D3(BJ) added. From 6 choices of reacting atoms it relaxed 224 poses with the bonds half made, tried to climb from 32 of them to saddles, and drove the bonds from 20 other starts, and found 20 paths, repeats included. The choices were of these sorts: with the molecule's Ta brought to an O atom bonded to three Al, and its N to an Al atom bonded to three O, across the bond between those; with the molecule's Ta brought to an O atom bonded to three Al, and its N to an Al atom bonded to three O. A second learned potential made 167 further searches for saddles and relaxed 200 poses of the adsorbed gas. 5 of the lowest paths were then tried in DFT. The record gives one that runs downhill from the gas if there is one, and otherwise the lowest, preferring those without side reactions. Each saddle has a negative curvature in DFT, and was followed down on both sides. A lower path, or another reaction altogether, may exist. Any barrier between the gas and the path's start wasn't searched for in DFT.", "zero_point_terms": "They are harmonic, from the vibrations of 16 atoms at and around the reacting bonds, with all the others held. Each is for r²SCAN+rVV10's own states, and needn't suit a method whose value is between others. None is given for a value whose free molecule isn't wholly among those atoms. DFT's are from central differences of 0.03 Å, which soften the turning of an X–H, so that a free H₂'s or HF's reads up to about 200i cm⁻¹. "}, "known_errors": ["This sort of step missed our check against measurements. Against 2 measured activation energies of water's and methanol's sticking on Si(001), with zero-point terms added, r²SCAN+rVV10 was off by 0.45 eV on average (123% of their mean size), and too low in each. On the same structures the error was 0.27 eV (74%) in HSE06-D3(BJ), 0.33 eV (92%) in rev-vdW-DF2, 0.15 eV (40%) in RPBE. An apparent activation energy of sticking is only a rough measure of the saddle's energy from the gas. No precursor was checked. These checks, and any counts of repeated searches, are from calculations in our DFT code, another code. On our DFT code's structures for 81 cases, VASP's barriers and energies differed from that code's by a mean 0.016 eV in r²SCAN+rVV10 (1.4% of their mean size), by 0.009 eV or less in HSE06-D3(BJ) and RPBE (under 1%), and by 0.031 eV in rev-vdW-DF2 (3%). In the 38 quickest of 64 cases that were repeated whole, r²SCAN+rVV10's values differed by a median 0.013 eV (1%). But three of those searches ended with another path or site, and had values up to fourfold, or 1.5 eV, apart.", "In 97 random steps of this kind, searched with one potential, a second search with twice the tries found a path more than 0.1 eV lower, or one with no barrier, in 16, where barriers averaged 0.9 eV. Three slower ones hadn't ended, and neither search can find a mechanism that wasn't among its routes.", "In our DFT code, a finer k-mesh moved barriers and reaction energies by under 0.01 eV on average (under 1%), and by 0.17 eV at most.", "Energies are electronic ones, extrapolated to no smearing, with no zero-point, thermal or entropy terms and no spin–orbit coupling. They hold for this slab and coverage, and the slab's size wasn't varied for this case."], "reacting_bonds": {"site_and_mechanism": "with the molecule's Ta brought to an O atom bonded to three Al, and its N to an Al atom bonded to three O", "bonds_to_form": ["Ta141–O125", "N152–Al134"], "bonds_to_break": ["Ta141–N152"]}, "outcome": "Two saddles were found on the path.", "values": [{"quantity": "barrier", "definition": "The energy of saddle 2 less that of the path's start. It's the path's largest rise from a minimum to a later saddle.", "eV": {"r²SCAN+rVV10": 0.31, "HSE06-D3(BJ)": 0.39, "rev-vdW-DF2": 0.28, "RPBE": 0.53}, "agreement": "The slab's 3 methods with dispersion span 0.11 eV, or 35% of r²SCAN+rVV10's value.", "zero_point_term_to_add_eV": {"r²SCAN+rVV10": -0.06}}, {"quantity": "saddle's energy from the gas", "definition": "The energy of saddle 2 less that of the reactants apart. It's negative where the saddle lies below the gas's level.", "eV": {"r²SCAN+rVV10": -2.5, "HSE06-D3(BJ)": -2.69, "rev-vdW-DF2": -2.15, "RPBE": 0.77}, "agreement": "The slab's 3 methods with dispersion agree on the sign, and span 0.54 eV, or 22% of r²SCAN+rVV10's value. RPBE, without dispersion, has the opposite sign to r²SCAN+rVV10."}, {"quantity": "reverse barrier", "definition": "The energy of saddle 2 less that of the path's end. It's the largest such rise on the way back from the path's end.", "eV": {"r²SCAN+rVV10": 1.62, "HSE06-D3(BJ)": 1.81, "rev-vdW-DF2": 1.56, "RPBE": 1.94}, "agreement": "The slab's 3 methods with dispersion span 0.25 eV, or 15% of r²SCAN+rVV10's value.", "zero_point_term_to_add_eV": {"r²SCAN+rVV10": -0.05}}, {"quantity": "largest rise", "definition": "Each method's own largest rise from one state to a later one, between the reactants and the products, among the states that it calculated. In r²SCAN+rVV10 it's from the path's start to saddle 2.", "eV": {"r²SCAN+rVV10": 0.31, "HSE06-D3(BJ)": 0.39, "rev-vdW-DF2": 0.28, "RPBE": 0.77}, "agreement": "The slab's 3 methods with dispersion span 0.11 eV, or 35% of r²SCAN+rVV10's value.", "zero_point_term_to_add_eV": {"r²SCAN+rVV10": -0.06}}, {"quantity": "adsorption energy", "definition": "The energy of the path's start less that of the reactants apart. It's negative where the gas binds, before it reacts. Only places near the reacting sites were searched.", "eV": {"r²SCAN+rVV10": -2.81, "HSE06-D3(BJ)": -3.08, "rev-vdW-DF2": -2.43, "RPBE": 0.24}, "agreement": "The slab's 3 methods with dispersion agree on the sign, and span 0.65 eV, or 23% of r²SCAN+rVV10's value. RPBE, without dispersion, has the opposite sign to r²SCAN+rVV10."}, {"quantity": "reaction energy", "definition": "The energy of the path's end less that of the reactants apart. It's negative where the step releases energy. The product is the minimum in which this path ends, and may not be the lowest.", "eV": {"r²SCAN+rVV10": -4.12, "HSE06-D3(BJ)": -4.5, "rev-vdW-DF2": -3.71, "RPBE": -1.17}, "agreement": "The slab's 3 methods with dispersion agree on the sign, and span 0.79 eV, or 19% of r²SCAN+rVV10's value. RPBE, without dispersion, has the same sign as r²SCAN+rVV10."}, {"quantity": "reaction energy to the lowest product found", "definition": "The same equation's energy, to the lowest product of a separate search over sites and conformers, which a learned potential proposed and DFT relaxed. No path to that product was calculated. This case's series take this value. Its route or site, before it relaxed: with the molecule's Ta brought to an O atom bonded to three Al, and its N to an Al atom bonded to three O. In it O125 is bonded to Al138, Al111 and Ta141; Al134 is bonded to O121, O113, O132 and N152; Ta141 is bonded to N161, N179, O125, N143 and N170; N152 is bonded to C153, C151 and Al134.", "eV": {"r²SCAN+rVV10": -4.33, "HSE06-D3(BJ)": -4.71, "rev-vdW-DF2": -3.92, "RPBE": -1.19}, "agreement": "The slab's 3 methods with dispersion agree on the sign, and span 0.79 eV, or 18% of r²SCAN+rVV10's value. RPBE, without dispersion, has the same sign as r²SCAN+rVV10."}], "notes": ["No rate is given, since the barrier or the vibrations that were calculated don't support one.", "HSE06-D3(BJ)'s exact exchange is on VASP's coarser grid (PRECFOCK = Fast). "], "states": {"about": "All of these are r²SCAN+rVV10's, unless a key names another method. An atom's number is its place in the cell, and a bonded neighbour is any atom within about 1.3 times the sum of the covalent radii, which at a saddle can be a mere contact. Energies count from the surface before the step, with any arriving gas far away. An imaginary wavenumber is from DFT's curvature along a direction that the optimiser's model gave, so its size is roughly a lower limit. A slab's gap and edges are those of the whole thin slab at its k-points, surface states and underside included, so they aren't the material's own. Where a molecule has no bound empty level, its LUMO is a state of its box. The dipole is the whole cell's, and is positive where its positive end is on top. Bader's charges are from VASP's smooth valence density, in basins that critic2 found, and in tests lay up to 0.23 e from those of our DFT code (about 6% of Si's, and 10% of H's). ", "in_order": [{"state": "the surface before the step", "is": "a minimum", "bonded_neighbours_Å": {"O125": "Al138 1.69, Al111 1.80, Al104 1.89", "Al134": "O113 1.69, O121 1.69, O132 1.69, Al71 3.17"}, "bader_charges_e": {"O125": -1.64, "Al134": 2.45}, "gap_eV": {"r²SCAN+rVV10": 5.36, "HSE06-D3(BJ)": 6.16}, "band_edges_from_the_vacuum_eV": {"r²SCAN+rVV10": {"highest_filled": -6.7, "lowest_empty": -1.34}, "HSE06-D3(BJ)": {"highest_filled": -7.43, "lowest_empty": -1.27}}, "dipole_e_Å": -0.02}, {"state": "the arriving gas", "is": "a molecule of TaC₁₀H₃₀N₅", "lengths_Å": {"Ta141–N152": 2.04}, "bonded_neighbours_Å": {"Ta141": "N170 1.99, N143 2.03, N179 2.03, N152 2.04, N161 2.04", "N152": "C153 1.44, C151 1.45, Ta141 2.04"}, "bader_charges_e": {"Ta141": 2.56, "N152": -1.27}, "homo_lumo_gap_eV": {"r²SCAN+rVV10": 3.61, "HSE06-D3(BJ)": 4.43}}, {"state": "the path's start", "is": "a minimum", "energy_eV": -2.81, "lengths_Å": {"Ta141–O125": 3.09, "N152–Al134": 4.04, "Ta141–N152": 2.05}, "bonded_neighbours_Å": {"O125": "Al138 1.75, Al111 1.81, Al104 1.93", "Al134": "O132 1.71, O113 1.71, O121 1.71, O78 2.38, O93 2.38", "Ta141": "N170 1.98, N161 2.03, N152 2.05, N179 2.24, N143 2.26", "N152": "C153 1.46, C151 1.47, Ta141 2.05"}, "bader_charges_e": {"O125": -1.64, "Al134": 2.46, "Ta141": 2.55, "N152": -1.22, "sum over the atoms from the gas": 0.04}, "gap_eV": {"r²SCAN+rVV10": 3.14, "HSE06-D3(BJ)": 4.02}, "dipole_e_Å": 0.88, "other_bonds_since_the_reactants": "O80–Al136, O87–Al136, Al138–N143 and Al139–N179 formed"}, {"state": "saddle 1", "is": "a saddle", "energy_eV": -2.74, "lengths_Å": {"Ta141–O125": 2.49, "N152–Al134": 3.53, "Ta141–N152": 2.07}, "angles_deg": {"N152–Ta141–O125": 92, "Ta141–N152–Al134": 120}, "bonded_neighbours_Å": {"O125": "Al138 1.78, Al111 1.86, Al104 2.32, Ta141 2.49", "Al134": "O113 1.69, O121 1.69, O132 1.69, Al71 3.14", "Ta141": "N170 2.01, N161 2.03, N152 2.07, N179 2.28, N143 2.29, O125 2.49", "N152": "C153 1.45, C151 1.46, Ta141 2.07"}, "bader_charges_e": {"O125": -1.61, "Al134": 2.44, "Ta141": 2.6, "N152": -1.22, "sum over the atoms from the gas": -0.01}, "gap_eV": {"r²SCAN+rVV10": 2.98, "HSE06-D3(BJ)": 3.87}, "dipole_e_Å": 0.66, "other_bonds_since_the_reactants": "O80–Al136, O87–Al136, O95–Al136, Al138–N143 and Al139–N179 formed, and Al104–O125 parted"}, {"state": "intermediate 1", "is": "a minimum", "energy_eV": -2.76, "lengths_Å": {"Ta141–O125": 2.23, "N152–Al134": 3.51, "Ta141–N152": 2.08}, "other_bonds_since_the_reactants": "O80–Al136, O87–Al136, Al138–N143 and Al139–N179 formed, and Al104–O125 parted"}, {"state": "saddle 2", "is": "a saddle", "energy_eV": -2.5, "lengths_Å": {"Ta141–O125": 2.15, "N152–Al134": 2.56, "Ta141–N152": 2.24}, "angles_deg": {"N152–Ta141–O125": 100, "Ta141–N152–Al134": 123}, "bonded_neighbours_Å": {"O125": "Al138 1.81, Al111 1.95, Ta141 2.15", "Al134": "O132 1.70, O121 1.71, O113 1.73", "Ta141": "N161 2.00, N170 2.03, N152 2.24, N179 2.25, N143 2.40, O125 2.15", "N152": "C153 1.47, C151 1.48, Ta141 2.24"}, "bader_charges_e": {"O125": -1.54, "Al134": 2.46, "Ta141": 2.65, "N152": -1.26, "sum over the atoms from the gas": -0.1}, "gap_eV": {"r²SCAN+rVV10": 2.52, "HSE06-D3(BJ)": 3.39}, "dipole_e_Å": 0.63, "other_bonds_since_the_reactants": "O80–Al136, O87–Al136, Al138–N143 and Al139–N179 formed, and Al104–O125 parted"}, {"state": "the path's end", "is": "a minimum", "energy_eV": -4.12, "lengths_Å": {"Ta141–O125": 1.99, "N152–Al134": 1.83, "Ta141–N152": 4.8}, "bonded_neighbours_Å": {"O125": "Al138 1.83, Al111 2.00, Ta141 1.99", "Al134": "O121 1.75, O113 1.75, O132 1.79, N152 1.83", "Ta141": "N161 1.92, N170 1.96, N179 2.20, N143 2.30, O125 1.99", "N152": "C151 1.44, C153 1.44, Al134 1.83"}, "bader_charges_e": {"O125": -1.46, "Al134": 2.47, "Ta141": 2.63, "N152": -1.45, "sum over the atoms from the gas": -0.15}, "gap_eV": {"r²SCAN+rVV10": 0.75, "HSE06-D3(BJ)": 1.75}, "dipole_e_Å": 0.88, "other_bonds_since_the_reactants": "O80–Al136, O87–Al136, O95–Al136, Al138–N143 and Al139–N179 formed, and Al104–O125 parted"}]}, "structures": {"about": "Positions in Å of the reacting groups and the atoms that hold them, with the vacuum along +z. The slab is periodic in its plane, so two bonded atoms may be printed a cell apart. The minima and saddles are r²SCAN+rVV10's.", "the path's start": "Al71 13.48 2.59 9.52; O78 12.02 3.20 10.49; O93 14.74 3.56 10.51; Al104 10.75 2.07 11.49; Al111 8.12 1.55 11.77; O113 15.03 2.00 12.60; O121 13.19 4.27 12.59; O125 9.59 1.15 12.74; O132 12.16 1.55 12.56; Al134 13.46 2.62 12.28; Al138 9.86 -0.51 13.21; Al139 9.00 4.10 13.12; Ta141 9.51 1.77 15.77; C142 10.36 -1.29 16.00; N143 9.51 -0.41 15.16; C144 8.15 -1.04 15.26; H145 10.38 -2.30 15.57; H146 11.38 -0.94 16.08; H147 9.93 -1.36 17.01; H148 7.43 -0.54 14.61; H149 7.82 -1.03 16.30; H150 8.22 -2.08 14.92; C151 12.34 2.67 16.52; N152 11.56 1.71 15.73; C153 12.55 0.77 15.23; H154 12.94 3.30 15.85; H155 13.04 2.15 17.18; H156 11.71 3.32 17.12; H157 12.14 0.06 14.51; H158 13.01 0.22 16.07; H159 13.37 1.29 14.72; C160 6.47 1.91 15.27; N161 7.54 1.59 16.20; C162 6.93 0.99 17.38; H163 6.84 2.38 14.35; H164 5.73 2.58 15.74; H165 5.93 0.99 14.98; H166 6.32 1.74 17.91; H167 7.67 0.58 18.06; H168 6.24 0.19 17.08; C169 8.95 2.79 18.59; N170 9.74 1.93 17.72; C171 10.72 1.22 18.53; H172 8.11 3.23 18.05; H173 9.58 3.60 18.97; H174 8.56 2.24 19.46; H175 10.21 0.56 19.24; H176 11.38 0.61 17.91; H177 11.33 1.92 19.12; C178 8.06 4.62 15.64; N179 9.21 3.87 15.06; C180 10.40 4.73 15.31; H181 7.11 4.14 15.42; H182 8.17 4.75 16.72; H183 8.03 5.63 15.19; H184 10.24 5.72 14.85; H185 10.55 4.88 16.39; H186 11.29 4.30 14.86", "saddle 1": "Al71 13.49 2.59 9.57; O78 11.99 3.24 10.44; O93 14.78 3.58 10.48; Al104 10.81 2.13 11.39; Al111 8.15 1.54 11.85; O113 15.02 2.01 12.61; O121 13.18 4.27 12.61; O125 9.52 1.16 13.05; O132 12.14 1.55 12.54; Al134 13.45 2.60 12.70; Al138 9.86 -0.58 13.25; Al139 9.01 4.11 13.10; Ta141 9.54 1.66 15.49; C142 10.50 -1.45 15.98; N143 9.60 -0.61 15.17; C144 8.27 -1.28 15.31; H145 10.52 -2.47 15.57; H146 11.52 -1.08 15.99; H147 10.13 -1.51 17.01; H148 7.50 -0.78 14.71; H149 7.98 -1.30 16.36; H150 8.35 -2.31 14.95; C151 12.35 2.65 16.36; N152 11.60 1.68 15.56; C153 12.60 0.71 15.15; H154 12.95 3.29 15.70; H155 13.05 2.15 17.04; H156 11.70 3.30 16.94; H157 12.23 -0.02 14.43; H158 13.02 0.19 16.03; H159 13.48 1.19 14.68; C160 6.45 1.80 15.19; N161 7.59 1.44 16.02; C162 7.05 0.81 17.21; H163 6.75 2.33 14.28; H164 5.75 2.43 15.76; H165 5.90 0.90 14.89; H166 6.46 1.53 17.79; H167 7.83 0.39 17.85; H168 6.36 0.00 16.93; C169 8.96 2.67 18.36; N170 9.77 1.85 17.48; C171 10.76 1.18 18.30; H172 8.09 3.08 17.84; H173 9.56 3.51 18.73; H174 8.61 2.11 19.24; H175 10.26 0.51 19.01; H176 11.44 0.58 17.69; H177 11.35 1.89 18.89; C178 8.00 4.55 15.58; N179 9.19 3.86 15.01; C180 10.34 4.75 15.33; H181 7.08 4.03 15.33; H182 8.09 4.66 16.66; H183 7.93 5.56 15.15; H184 10.15 5.75 14.93; H185 10.46 4.83 16.42; H186 11.25 4.38 14.87", "saddle 2": "Al71 13.52 2.59 9.58; O78 12.00 3.26 10.38; O93 14.79 3.59 10.47; Al104 10.87 2.15 11.25; Al111 8.15 1.53 11.88; O113 14.91 2.03 12.62; O121 13.16 4.21 12.63; O125 9.47 1.14 13.27; O132 12.09 1.53 12.45; Al134 13.32 2.56 13.04; Al138 9.90 -0.62 13.30; Al139 9.03 4.12 13.06; Ta141 9.84 1.75 15.30; C142 11.03 -1.49 15.80; N143 9.97 -0.65 15.21; C144 8.70 -1.33 15.59; H145 10.96 -2.51 15.41; H146 12.02 -1.13 15.56; H147 10.92 -1.53 16.89; H148 7.84 -0.86 15.12; H149 8.59 -1.33 16.68; H150 8.73 -2.37 15.25; C151 12.74 2.99 16.10; N152 12.07 2.03 15.20; C153 13.02 0.93 15.02; H154 13.35 3.72 15.53; H155 13.42 2.48 16.79; H156 12.03 3.57 16.69; H157 12.64 0.17 14.35; H158 13.30 0.47 15.98; H159 14.01 1.25 14.61; C160 6.79 1.64 15.26; N161 8.01 1.44 16.05; C162 7.60 0.92 17.34; H163 6.98 2.14 14.32; H164 6.08 2.24 15.85; H165 6.32 0.67 15.05; H166 7.06 1.68 17.91; H167 8.45 0.56 17.92; H168 6.90 0.09 17.20; C169 9.62 2.79 18.23; N170 10.30 1.95 17.27; C171 11.32 1.20 17.97; H172 8.73 3.26 17.80; H173 10.30 3.59 18.57; H174 9.31 2.23 19.13; H175 10.85 0.52 18.69; H176 11.92 0.60 17.29; H177 11.99 1.86 18.55; C178 7.99 4.46 15.50; N179 9.26 3.90 14.96; C180 10.34 4.85 15.32; H181 7.12 4.02 15.01; H182 7.91 4.34 16.58; H183 7.97 5.54 15.28; H184 10.08 5.85 14.95; H185 10.46 4.90 16.40; H186 11.27 4.57 14.84", "the path's end": "Al71 13.51 2.59 9.60; O78 11.99 3.26 10.38; O93 14.81 3.59 10.43; Al104 10.91 2.16 11.32; Al111 8.08 1.54 11.79; O113 14.95 2.01 12.54; O121 13.18 4.21 12.55; O125 9.39 1.09 13.23; O132 12.14 1.58 12.59; Al134 13.46 2.61 13.22; Al138 9.86 -0.67 13.23; Al139 9.00 4.11 13.06; Ta141 9.02 1.51 15.14; C142 10.82 -1.27 15.79; N143 9.64 -0.71 15.12; C144 8.47 -1.55 15.48; H145 10.90 -2.34 15.55; H146 11.74 -0.80 15.44; H147 10.74 -1.16 16.88; H148 7.57 -1.21 14.97; H149 8.32 -1.54 16.57; H150 8.66 -2.58 15.17; C151 13.91 4.00 15.66; N152 13.67 2.72 15.03; C153 14.49 1.70 15.63; H154 13.39 4.80 15.12; H155 14.98 4.27 15.68; H156 13.57 4.02 16.72; H157 14.35 0.74 15.11; H158 14.26 1.54 16.70; H159 15.57 1.94 15.57; C160 6.03 1.72 15.20; N161 7.26 1.34 15.89; C162 6.95 0.73 17.18; H163 6.24 2.29 14.29; H164 5.43 2.35 15.87; H165 5.44 0.84 14.93; H166 6.44 1.46 17.82; H167 7.85 0.37 17.69; H168 6.28 -0.12 17.02; C169 9.58 2.27 17.96; N170 10.13 1.66 16.75; C171 11.57 1.46 16.90; H172 8.55 2.58 17.84; H173 10.18 3.15 18.24; H174 9.63 1.55 18.80; H175 11.78 0.73 17.70; H176 12.03 1.15 15.97; H177 12.04 2.42 17.17; C178 8.02 4.46 15.57; N179 9.13 3.70 14.95; C180 10.43 4.27 15.39; H181 7.06 4.19 15.12; H182 7.97 4.30 16.66; H183 8.17 5.53 15.39; H184 10.56 5.27 14.97; H185 10.46 4.35 16.49; H186 11.26 3.65 15.05"}, "run_times": ["search for the step's paths with the learned potential PET-MAD and D3(BJ) (186 atoms): 12,594 s on 16 vCPUs (AMD EPYC).", "first guesses at the step's saddles with the learned potential PET-MAD and D3(BJ) (186 atoms): 1,206 s on 16 vCPUs (AMD EPYC).", "searches for saddles and their ends with a learned potential, and not DFT, 3 runs (186 atoms): 36 to 661 s each on one shared H100.", "turning groups about their bonds, with no energies: 3 s on 4 vCPUs (Intel Xeon).", "relaxations with a learned potential, and not DFT, 2 runs (186 atoms): 56 to 114 s each on one shared H100.", "checks of the proposed structures with the learned potential PET-MAD and D3(BJ), 2 runs (186 atoms): 26 to 881 s each on 8 vCPUs (AMD EPYC, Intel Xeon).", "r²SCAN+rVV10 relaxation in VASP, with the learned potential PET-MAD choosing the steps, 9 runs (140 to 186 atoms): 383 to 3,463 s each on 32 vCPUs (AMD EPYC, Intel Xeon).", "r²SCAN+rVV10 single point in VASP, after a rough start in RPBE, 14 runs (140 to 186 atoms): 332 to 4,350 s each on 32 vCPUs (AMD EPYC, Intel Xeon).", "r²SCAN+rVV10 relaxation of a molecule in VASP, with the learned potential PET-MAD choosing the steps (46 atoms): 4,478 s on 8 vCPUs (AMD EPYC).", "r²SCAN+rVV10 single point of a molecule in VASP, after a rough start in RPBE (46 atoms): 8,019 s on 8 vCPUs (AMD EPYC).", "r²SCAN+rVV10 search for saddles and their ends in VASP, with the learned potential PET-MAD choosing the steps (186 atoms): 14,470 s on 32 vCPUs (Intel Xeon).", "search for the lowest product with the learned potential PET-MAD and D3(BJ) (186 atoms): 1,332 s on 16 vCPUs (AMD EPYC).", "rev-vdW-DF2 single point in VASP, after a rough start in RPBE, 6 runs (140 to 186 atoms): 230 to 1,660 s each on 16 vCPUs (AMD EPYC, Intel Xeon).", "RPBE single point in VASP, after a rough start in RPBE, 6 runs (140 to 186 atoms): 179 to 1,093 s each on 16 vCPUs (AMD EPYC, Intel Xeon).", "HSE06-D3(BJ) single point in VASP, after a rough start in RPBE, 6 runs (140 to 186 atoms): 664 to 16,865 s each on 32 vCPUs (AMD EPYC).", "rev-vdW-DF2 single point of a molecule in VASP, after a rough start in RPBE (46 atoms): 3,005 s on 8 vCPUs (AMD EPYC).", "RPBE single point of a molecule in VASP, after a rough start in RPBE (46 atoms): 2,698 s on 8 vCPUs (Intel Xeon).", "HSE06-D3(BJ) single point of a molecule in VASP, after a rough start in RPBE (46 atoms): 326 s on 8 vCPUs (AMD EPYC).", "r²SCAN+rVV10 force constants by finite differences in VASP, 5 runs (140 to 186 atoms): 5,363 to 15,324 s each on 32 vCPUs (AMD EPYC, Intel Xeon).", "r²SCAN+rVV10 force constants by finite differences in VASP (46 atoms): 5,676 s on 8 vCPUs (AMD EPYC)."]}